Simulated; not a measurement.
{"formula": "Sr2AlO3F", "space_group": "P4/nmm", "property": "Seebeck coefficient against doping and temperature", "of": {"carriers": "electrons"}, "method": {"name": "Boltzmann equation at a constant relaxation time, on r²SCAN's bands with spin–orbit coupling", "program": "The DFT code and BoltzTraP2 26.3.1", "known_error": "In our only tests with gaps over 1 eV in r²SCAN, on three oxides and TiCoSb, whose gaps reach 2.2 eV, it fell short of all 14 measured coefficients, typically by a third. Our checks add no k-points between the lines that a note describes, so a value can occasionally be off by several times what they show, above all where many bands cross near an edge, as in a supercell."}, "notes": ["Each mass is that of one parabolic band with as many electrons and the same conductivity or Seebeck coefficient.", "The values without an axis are for grains of all orientations side by side.", "While one sign of carrier conducts, the coefficient depends on how the relaxation time changes with energy, and not on its length. The second set of values has scattering in proportion to the density of states, which in doped crystals missed measurements by more, nearly always falling short, and sometimes had the wrong sign.", "Doping only moves the Fermi level in the static crystal's bands, which is crude at 10²¹ per cm³. Phonon drag and polarons are left out, and whether the crystal can be so doped or so heated isn't calculated.", "The remaining notes are on the crystal's structure and ground state.", "The gap in r²SCAN is typically 20 to 30% too narrow, by our tests."], "structure": {"origin_choice": 2, "cell": {"a": 3.725, "c": 13.21}, "sites": [["Sr", "2c", 0.25, 0.25, 0.1018], ["Sr", "2c", 0.25, 0.25, 0.3765], ["Al", "2c", 0.25, 0.25, 0.7743], ["O", "2c", 0.25, 0.25, 0.9117], ["O", "4f", 0.75, 0.25, 0.2513], ["F", "2c", 0.25, 0.25, 0.5686]], "relaxed_in": "r²SCAN", "starting_structure": "a calculated one, made by putting other elements into a structure from the Materials Project or the Crystallography Open Database and relaxing it with the learned potential PET-OMat"}, "values": {"net_doping_per_cm3": [1e+18, 1e+19, 1e+20, 1e+21], "seebeck_coefficient_microvolt_per_K": {"300 K": [-419, -228, -82, -24], "600 K": [-522, -326, -155, -48], "900 K": [-588, -391, -208, -70]}, "seebeck_coefficient_with_scattering_by_density_of_states_microvolt_per_K": {"300 K": [-368, -178, -35, -20], "600 K": [-454, -259, -88, -37], "900 K": [-513, -317, -138, -50]}, "seebeck_coefficient_by_axis_microvolt_per_K": {"a": {"300 K": [-423, -232, -90, -25], "600 K": [-532, -337, -166, -50], "900 K": [-599, -402, -218, -72]}, "c": {"300 K": [-407, -214, -48, 16], "600 K": [-480, -283, -97, 21], "900 K": [-523, -325, -134, 4]}}, "conductivity_over_relaxation_time_1e18_per_ohm_m_s": {"300 K": [0.049, 0.48, 4.2, 30], "600 K": [0.043, 0.43, 3.9, 30], "900 K": [0.039, 0.39, 3.7, 30]}, "conductivity_over_relaxation_time_by_axis_1e18_per_ohm_m_s": {"a": {"300 K": [0.056, 0.55, 5.2, 44], "600 K": [0.053, 0.52, 5.0, 44], "900 K": [0.05, 0.5, 4.9, 43]}, "c": {"300 K": [0.034, 0.33, 2.3, 2.9], "600 K": [0.025, 0.24, 1.8, 2.9], "900 K": [0.018, 0.17, 1.3, 2.9]}}, "fermi_level_above_the_conduction_band_bottom_eV": {"300 K": [-0.06, 0.01, 0.12, 0.43], "600 K": [-0.18, -0.06, 0.1, 0.43], "900 K": [-0.33, -0.15, 0.06, 0.42]}, "conductivity_mass_in_electron_masses": {"300 K": [0.58, 0.59, 0.67, 0.92], "600 K": [0.65, 0.66, 0.72, 0.93], "900 K": [0.72, 0.72, 0.77, 0.95]}, "seebeck_mass_in_electron_masses": {"300 K": [0.56, 0.57, 0.62, 0.8], "600 K": [0.62, 0.63, 0.69, 0.8], "900 K": [0.69, 0.7, 0.74, 0.8]}, "highest_power_factor_over_relaxation_time_1e10_W_per_m_K2_s": {"300 K": 3.2, "600 K": 11, "900 K": 19}, "doping_at_that_power_factor_per_cm3": {"300 K": 3e+20, "600 K": 3e+20, "900 K": 3e+20}, "seebeck_coefficient_at_that_power_factor_microvolt_per_K": {"300 K": -52, "600 K": -99, "900 K": -129}, "with_a_coefficient_of_at_least_100_microvolt_per_K": {"highest_power_factor_over_relaxation_time_1e10_W_per_m_K2_s": {"300 K": 3.0, "600 K": 11}, "doping_at_that_power_factor_per_cm3": {"300 K": 4e+19, "600 K": 3e+20}, "seebeck_coefficient_at_that_power_factor_microvolt_per_K": {"300 K": -132, "600 K": -101}}, "gap_of_these_bands_eV": 4.07}, "ground_state": {"method": "r²SCAN", "program": "dft", "energy_above_hull_meV_per_atom": 17, "magnetic_order": "none"}, "notes_on_the_results": {"notes": ["The bands have a gap of 4.07 eV, against a gap of 4.07 eV without spin–orbit coupling.", "The sums count the calculated bands' states within 1.2 eV of the band edges, with BoltzTraP2's limit on the Fermi function's argument (fd._FD_XMAX) set to 60. For the second set, our script finds the mean squared velocity at each energy in bins of 0.005 meV, on up to eight randomly shifted k-meshes.", "BoltzTraP2 interpolated the bands from 309 k-points that symmetry leaves distinct, and misses further points near the edges by about 1 meV. The crystal's lattice planes lie up to 13.2 Å apart, so each k-point near a band edge was put on a line of 16 across the zone, at right angles to those planes. As a check, the sums were repeated with lines of half as many, and with a Fourier series that is smoother from one line to the next, each time with other random shifts. That changes the given tables of Seebeck coefficients and conductivities by 1% or less, with a coefficient's size taken as at least 86 μV/K and at most 500.", "The highest power factor is sought among the dopings of 10¹⁷ to 10²¹ per cm³ that give the coefficient the carriers' own sign, and leave the Fermi level within 0.5 eV of the gap. At 300 and 600 K its coefficient is under 100 μV/K in size, so the carriers' own conduction of heat would leave a poor thermoelectric."]}, "run_times": {"this_property": ["r²SCAN+SOC single point with band energies, 3 runs (14 atoms, 50 k-points): from 7 s (bands at 30 k-points) to 12 s (bands at 77 k-points) on 16 vCPUs (AMD EPYC), summing to 26 s.", "r²SCAN+SOC single point with band energies (14 atoms, 50 k-points, bands at 229 k-points): 61 s on 16 vCPUs (Intel Xeon).", "BoltzTraP2, band interpolation and Boltzmann transport, 3 runs (14 atoms, 8 bands): from 19 s (173 irreducible k-points) to 26 s (309 irreducible k-points) on 4 vCPUs (AMD EPYC), summing to 68 s.", "Together these used 28 vCPU-minutes."]}}